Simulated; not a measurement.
{"material": "amorphous SiO₂/largely crystalline HfO₂ with an oxide layer of 50% Be and 50% In", "family": "dipole layers between amorphous silica and largely crystalline hafnia", "design": {"dopant": "Be", "codopant": "In", "share": 50}, "added_cations_1e14_per_cm2": {"Be": 3.63, "In": 3.63}, "method": "Learned potentials made this structure. NEP89 quenched the two films, and PET-MAD relaxed them, and then, with every mass set to 25 u, melted the middle of the stack at 5000 K, held it at 3200 K for 4.5 ps, cooled it to 1400 K in 9 ps and then to 100 K, and relaxed it. r²SCAN at 500 eV (PAW, Γ point, dipole correction) then relaxed it for up to 12 steps, towards 0.12 eV/Å. Atoms tagged 0 stayed where the potentials put them, and those tagged 2 moved as one body. The undoped stacks' and crystalline oxides' values were calculated beforehand in the DFT code, with the same PAW files. A threshold shift is the vacuum step of a blank, which is the same stack with a layer of HfO₂, less this stack's.", "check_against_measurements": "This method missed its check: for six elements, differences between mean shifts were 0.32 V off, where 0.25 was allowed and predicting no change gives 0.44. That supports a large change's direction, and not its size. The other quantities are unchecked. No measured shift was compared for Be. No measured shift was compared for In.", "limits": "There is no silicon channel, gate metal or fixed charge, and the layer was put at the interface by hand. The potentials have no explicit long-range electrostatics. PET-MAD's energies favour large dipoles more than r²SCAN's do, so it probably exaggerates differences between layers. The slab's free faces can set its gap. The melt's height is fixed by an assumed volume for each oxide, which the added thickness mostly repeats.", "note": "This is one small glass. Its step scatters from glass to glass by 0.6 to 1.2 V, depending on the layer, so only the mean of many is a prediction. A state's shares are as the DFT code divides it among the atoms, and another division would give other shares.", "zero_of_the_shifts": "The blank only adds HfO₂ to HfO₂, which should shift nothing, yet its vacuum step lies 0.26 ± 0.05 V from that of the stack with no layer, for an unknown cause. So the zero of these shifts is unsure by about that much, and those from the blank were mostly more negative than the measured ones. This layer's mean shift is negative from the blank and positive from the stack with no layer, so the calculation doesn't show which way it moves a threshold.", "threshold_shift_of_all_cells_V": {"mean": -0.078, "standard_error": 0.077, "cells": 125, "mean_from_the_stack_with_no_layer": 0.182}, "r2SCAN": {"vacuum_step_hafnia_less_silica_eV": -1.623, "slab_gap_eV": 3.889, "highest_filled_state_shares": {"O": 0.95, "Si": 0.0, "Hf": 0.05, "Be": 0.0, "In": 0.0}, "lowest_empty_state_shares": {"O": 0.55, "Si": 0.03, "Hf": 0.07, "Be": 0.02, "In": 0.33}, "threshold_shift_V": 0.346, "largest_force_left_eV_per_angstrom": 0.089, "dopants": {"Be": {"effective_coordination_number": 2.99, "oxygen_bond_angstrom": 1.536, "share_of_its_oxygens_on_Si": 0.2, "share_of_its_oxygens_on_Hf": 0.8}, "In": {"effective_coordination_number": 4.29, "oxygen_bond_angstrom": 2.069, "share_of_its_oxygens_on_Si": 0.47, "share_of_its_oxygens_on_Hf": 0.59}}, "Si_O_Si_bridges": 42, "oxygens_on_one_Si": 12, "O_O_bonds": 0}, "structure_from_the_learned_potentials": {"cell_angstrom": [10.5, 10.5, 28.0], "elements": "O O O O O O Si O Si Si Si O O O O O Si Si Si O O O O O O Si Si Si O O O Si O O O O Si O O O O Si O O O O Si Si O O Si Si O O Si O O O O O Si Si Si Si O O O Si O O O Si O O Hf O O Hf Hf Hf O O O Hf O O O O Hf O O O Hf O O Hf O O O O Hf O Hf O O Hf O O O O O O Hf Hf Hf O Hf Hf O O O Hf Hf O Hf O O O Hf O Hf O O O O O O O O Hf Hf O O Hf Be In O In O O Be In O O O Be O O In O O Be", "tags": "010001100100101110101101100111011110100001101111011100001100000110101010222211121121122122122121222111221222211122111111122211121211212121222211111111111111111111", "positions_angstrom": [[2.609, 7.785, 8.064], [7.035, 6.896, 12.382], [5.663, 5.964, 8.281], [4.306, 8.141, 6.116], [8.296, 1.01, 5.953], [7.125, 7.118, 15.147], [8.127, 10.018, 10.981], [8.242, 5.737, 7.276], [5.286, 4.387, 8.215], [1.799, 4.003, 15.612], [10.488, 8.053, 6.23], [6.395, 3.799, 7.206], [3.305, 3.115, 11.366], [2.153, 3.563, 5.496], [5.295, 3.759, 9.691], [1.145, 9.774, 9.322], [2.261, 4.346, 11.23], [8.825, 5.439, 5.79], [1.282, 8.21, 8.89], [3.838, 4.085, 7.553], [4.648, 1.211, 9.883], [2.919, 5.769, 11.614], [0.274, 1.742, 5.786], [9.761, 3.832, 9.995], [3.181, 8.358, 12.036], [6.728, 1.001, 6.283], [0.624, 3.317, 6.03], [6.255, 6.617, 13.799], [7.622, 6.791, 9.635], [9.427, 0.364, 10.508], [6.477, 1.127, 7.911], [5.684, 0.287, 9.041], [0.85, 4.17, 12.055], [4.34, 10.179, 13.658], [5.738, 2.449, 11.937], [6.797, 8.0, 7.3], [0.616, 3.438, 9.163], [1.538, 8.068, 5.712], [9.853, 0.628, 7.98], [2.889, 5.972, 6.041], [6.051, 10.086, 5.859], [2.101, 7.187, 11.666], [0.932, 1.886, 9.56], [4.785, 4.361, 5.136], [1.451, 7.475, 16.923], [1.82, 4.38, 9.673], [4.733, 2.637, 10.718], [0.102, 0.51, 9.387], [9.567, 6.902, 5.492], [6.434, 2.055, 14.806], [3.823, 8.678, 13.503], [8.126, 6.985, 11.166], [9.976, 4.324, 5.46], [4.895, 9.647, 8.18], [7.15, 6.618, 8.093], [6.222, 2.207, 5.299], [10.037, 8.864, 14.412], [1.336, 7.392, 10.26], [7.487, 4.775, 5.027], [0.604, 3.731, 7.584], [3.409, 4.463, 6.019], [5.507, 8.925, 6.862], [6.265, 3.812, 5.585], [9.791, 4.392, 11.544], [7.576, 10.481, 12.457], [0.049, 7.833, 7.882], [4.922, 7.547, 13.827], [2.859, 7.511, 6.48], [3.166, 3.262, 15.272], [9.984, 9.557, 5.881], [8.83, 3.65, 12.601], [9.77, 0.587, 6.373], [8.946, 3.647, 20.959], [1.953, 8.898, 20.966], [7.196, 10.311, 21.444], [3.696, 1.252, 22.973], [0.208, 4.792, 19.317], [3.736, 0.916, 17.752], [1.77, 3.332, 18.846], [5.448, 2.398, 22.547], [1.612, 5.341, 14.763], [1.958, 1.822, 17.43], [3.701, 8.943, 22.924], [0.059, 1.252, 16.843], [5.694, 7.06, 18.208], [1.949, 6.176, 21.156], [7.199, 6.502, 22.968], [9.805, 6.681, 15.715], [7.198, 5.061, 21.443], [1.948, 3.648, 20.962], [8.898, 4.841, 17.353], [5.451, 3.645, 20.96], [3.697, 10.31, 21.448], [7.107, 4.752, 19.337], [8.948, 8.896, 20.962], [8.583, 8.451, 15.716], [0.199, 6.502, 22.971], [5.446, 0.924, 21.159], [7.198, 1.253, 22.969], [2.687, 9.756, 17.131], [0.061, 6.113, 17.619], [0.528, 2.959, 15.471], [8.947, 2.399, 22.544], [3.699, 3.693, 22.918], [3.754, 10.175, 19.353], [1.95, 7.647, 22.548], [1.948, 0.925, 21.158], [0.197, 1.253, 22.971], [3.7, 6.5, 22.969], [10.409, 2.332, 18.623], [0.991, 7.176, 12.804], [3.917, 4.986, 19.229], [0.198, 10.312, 21.447], [3.698, 5.061, 21.443], [9.135, 9.039, 18.894], [1.09, 0.17, 15.408], [5.429, 3.528, 18.734], [0.99, 7.207, 14.753], [5.649, 4.608, 17.001], [8.759, 2.093, 16.263], [3.679, 2.443, 19.126], [5.449, 7.648, 22.544], [1.948, 2.398, 22.546], [0.197, 8.944, 22.922], [5.392, 8.912, 18.856], [5.525, 10.185, 17.284], [7.226, 2.248, 18.438], [8.948, 0.922, 21.156], [1.9, 8.638, 18.688], [5.446, 8.896, 20.96], [6.915, 1.119, 16.588], [7.237, 9.745, 19.326], [5.449, 6.173, 21.154], [3.56, 7.649, 19.073], [7.196, 8.944, 22.919], [6.822, 10.147, 10.024], [7.198, 3.695, 22.921], [5.146, 2.166, 17.02], [0.195, 3.695, 22.918], [0.198, 5.063, 21.444], [8.949, 7.648, 22.548], [8.949, 6.175, 21.157], [0.355, 10.096, 19.239], [8.754, 3.518, 18.843], [8.332, 0.035, 13.798], [9.288, 2.837, 14.336], [5.961, 5.072, 13.989], [5.811, 0.898, 13.164], [9.311, 5.938, 11.462], [2.609, 8.592, 14.64], [4.355, 6.391, 18.75], [5.125, 3.7, 15.194], [9.239, 10.07, 17.081], [7.509, 10.119, 15.065], [8.412, 7.633, 17.622], [0.07, 10.31, 14.345], [9.614, 0.847, 13.815], [0.118, 7.543, 19.05], [7.131, 5.991, 17.165], [8.672, 8.514, 11.167], [1.613, 4.568, 17.203], [2.213, 9.679, 15.698]]}, "structure_after_r2SCAN": {"cell_angstrom": [10.5, 10.5, 28.0], "elements": "O O O O O O Si O Si Si Si O O O O O Si Si Si O O O O O O Si Si Si O O O Si O O O O Si O O O O Si O O O O Si Si O O Si Si O O Si O O O O O Si Si Si Si O O O Si O O O Si O O Hf O O Hf Hf Hf O O O Hf O O O O Hf O O O Hf O O Hf O O O O Hf O Hf O O Hf O O O O O O Hf Hf Hf O Hf Hf O O O Hf Hf O Hf O O O Hf O Hf O O O O O O O O Hf Hf O O Hf Be In O In O O Be In O O O Be O O In O O Be", "tags": "010001100100101110101101100111011110100001101111011100001100000110101010222211121121122122122121222111221222211122111111122211121211212121222211111111111111111111", "positions_angstrom": [[2.609, 7.785, 8.064], [7.311, 6.938, 12.344], [5.663, 5.964, 8.281], [4.306, 8.141, 6.116], [8.296, 1.01, 5.953], [7.512, 7.064, 15.075], [8.264, 10.001, 10.902], [8.242, 5.737, 7.276], [5.286, 4.387, 8.215], [2.244, 3.902, 15.527], [10.488, 8.053, 6.23], [6.395, 3.799, 7.206], [3.422, 3.068, 11.382], [2.153, 3.563, 5.496], [5.342, 3.734, 9.675], [1.173, 9.761, 9.3], [2.433, 4.328, 11.176], [8.825, 5.439, 5.79], [1.291, 8.198, 8.89], [3.838, 4.085, 7.553], [4.758, 1.166, 9.954], [3.157, 5.742, 11.454], [0.274, 1.742, 5.786], [9.9, 3.776, 10.033], [3.459, 8.303, 11.942], [6.728, 1.001, 6.283], [0.624, 3.317, 6.03], [6.556, 6.653, 13.759], [7.67, 6.759, 9.617], [9.515, 0.433, 10.486], [6.477, 1.127, 7.911], [5.74, 0.253, 9.047], [1.043, 4.205, 12.034], [4.545, 10.23, 13.488], [5.9, 2.496, 11.93], [6.797, 8.0, 7.3], [0.72, 3.41, 9.149], [1.538, 8.068, 5.712], [9.853, 0.628, 7.98], [2.889, 5.972, 6.041], [6.051, 10.086, 5.859], [2.347, 7.156, 11.58], [1.06, 1.854, 9.483], [4.785, 4.361, 5.136], [1.928, 7.358, 16.85], [1.954, 4.325, 9.632], [4.852, 2.617, 10.736], [0.17, 0.52, 9.347], [9.567, 6.902, 5.492], [6.879, 1.994, 14.715], [4.119, 8.694, 13.383], [8.321, 6.988, 11.078], [9.976, 4.324, 5.46], [4.895, 9.647, 8.18], [7.15, 6.618, 8.093], [6.222, 2.207, 5.299], [10.44, 8.793, 14.364], [1.448, 7.397, 10.262], [7.487, 4.775, 5.027], [0.604, 3.731, 7.584], [3.409, 4.463, 6.019], [5.507, 8.925, 6.862], [6.265, 3.812, 5.585], [9.976, 4.409, 11.546], [7.789, 10.405, 12.42], [0.049, 7.833, 7.882], [5.295, 7.676, 13.782], [2.859, 7.511, 6.48], [3.613, 3.163, 15.19], [9.984, 9.557, 5.881], [9.072, 3.721, 12.687], [9.77, 0.587, 6.373], [9.437, 3.546, 20.877], [2.444, 8.798, 20.884], [7.688, 10.211, 21.362], [4.188, 1.152, 22.891], [0.703, 4.702, 19.242], [4.196, 0.822, 17.674], [2.254, 3.235, 18.767], [5.939, 2.298, 22.465], [2.044, 5.254, 14.698], [2.425, 1.738, 17.358], [4.193, 8.843, 22.842], [0.512, 1.159, 16.805], [6.161, 6.958, 18.131], [2.44, 6.076, 21.074], [7.69, 6.402, 22.886], [10.226, 6.61, 15.689], [7.689, 4.961, 21.361], [2.44, 3.548, 20.88], [9.38, 4.748, 17.286], [5.942, 3.544, 20.878], [4.189, 10.21, 21.366], [7.592, 4.658, 19.26], [9.439, 8.795, 20.88], [9.0, 8.378, 15.658], [0.691, 6.402, 22.888], [5.938, 0.824, 21.076], [7.69, 1.153, 22.887], [3.112, 9.686, 17.022], [0.549, 6.007, 17.559], [0.965, 2.867, 15.404], [9.438, 2.299, 22.462], [4.191, 3.593, 22.836], [4.228, 10.066, 19.261], [2.442, 7.547, 22.466], [2.44, 0.825, 21.076], [0.689, 1.153, 22.889], [4.191, 6.4, 22.887], [10.882, 2.247, 18.571], [1.299, 7.078, 12.77], [4.405, 4.895, 19.143], [0.689, 10.212, 21.365], [4.19, 4.961, 21.36], [9.602, 8.943, 18.814], [1.475, 0.123, 15.304], [5.907, 3.429, 18.656], [1.395, 7.115, 14.703], [6.171, 4.486, 16.916], [9.212, 1.992, 16.216], [4.163, 2.336, 19.053], [5.94, 7.548, 22.462], [2.44, 2.298, 22.464], [0.689, 8.844, 22.84], [5.874, 8.81, 18.775], [6.002, 10.093, 17.216], [7.681, 2.155, 18.377], [9.439, 0.822, 21.074], [2.373, 8.545, 18.592], [5.938, 8.796, 20.877], [7.357, 1.036, 16.505], [7.713, 9.661, 19.254], [5.94, 6.073, 21.072], [4.023, 7.551, 18.982], [7.687, 8.844, 22.837], [6.921, 10.113, 9.992], [7.69, 3.595, 22.838], [5.599, 2.072, 16.93], [0.686, 3.595, 22.835], [0.689, 4.963, 21.362], [9.44, 7.548, 22.465], [9.44, 6.074, 21.074], [0.838, 10.008, 19.14], [9.22, 3.415, 18.764], [8.647, -0.015, 13.706], [9.715, 2.733, 14.274], [6.135, 5.137, 13.908], [6.086, 0.908, 13.1], [9.514, 5.95, 11.36], [2.946, 8.549, 14.546], [4.826, 6.303, 18.669], [5.567, 3.643, 15.106], [9.701, 9.969, 17.011], [7.925, 10.042, 15.018], [8.826, 7.563, 17.572], [0.44, 10.245, 14.249], [9.959, 0.754, 13.685], [0.589, 7.45, 18.973], [7.607, 5.906, 17.08], [8.874, 8.514, 10.988], [2.089, 4.458, 17.123], [2.6, 9.643, 15.598]]}, "run_times": ["melt and quench of 2 cells with the learned potential PET-MAD, 64 runs (162 atoms): 2,107 to 5,176 s each on 4 vCPUs (AMD EPYC, Intel Xeon).", "r²SCAN relaxation, 128 runs (162 atoms): 114 to 849 s each on 16 vCPUs (AMD EPYC, Intel Xeon).", "HSE06 single point, 4 runs (162 atoms): 663 to 802 s each on 16 vCPUs (Intel Xeon)."]}